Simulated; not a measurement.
{"formula": "Rb2PuBr4F2", "space_group": "C2/m", "property": "band gap", "method": {"name": "HSE06, without phonons or spin–orbit coupling", "program": "dft", "known_error": "We have no test on such magnets, and in our tests on four magnetic dioxides of actinides HSE06 missed the measured gap by 0.3 eV on average."}, "notes": ["The least direct gap is taken within one spin.", "Spin–orbit coupling, which is left out, splits a partly filled f shell, and may change this gap markedly.", "Coordinates of k are in the reciprocal axes of the conventional cell.", "The remaining notes are on the crystal's structure and ground state.", "A partly filled 5f shell has several states in r²SCAN, and a calculation can end in one that is up to 0.1 eV per atom above the lowest, with another gap and another ranking of the magnetic orders.", "r²SCAN puts the filled 5f levels of plutonium too high and the empty ones too low, so the real gap may be much wider than r²SCAN's, as it was by 1.5 to 2 eV in our tests of three dioxides.", "r²SCAN+rVV10 can choose the wrong magnetic order, or give one to a crystal that really has none."], "caution": "The crystal's structure or ground state is in some doubt; see the notes after the results.", "values": {"band_gap_eV": 2.14, "gap_type": "indirect", "valence_top_at": "zone-boundary point k = (0, 0, 0.5)", "conduction_bottom_at": "zone-boundary point k = (0.5, 0.5, 0)", "least_direct_gap_eV": 2.26, "least_direct_gap_at": "zone-boundary point k = (0, 0, 0.5)", "band_gap_with_spin_orbit_eV": null}, "structure": {"cell": {"a": 11.766, "b": 7.919, "c": 5.824, "beta": 101.33}, "sites": [["Rb", "4i", 0.3311, 0, 0.6753], ["Pu", "2a", 0, 0, 0], ["Br", "8j", 0.1042, 0.2601, 0.7931], ["F", "4i", 0.1413, 0, 0.2794]], "relaxed_in": "r²SCAN+rVV10", "starting_structure": "a calculated one from the Alexandria database"}, "ground_state": {"method": "r²SCAN+rVV10", "program": "dft", "energy_above_hull_meV_per_atom": 54, "band_gap_eV": 1.09, "band_gap_with_spin_orbit_eV": 1.1, "magnetic_order": "ferromagnetic", "kind_of_order_is_decided_in_this_method": false}, "notes_on_the_results": {"notes": ["Both edges belong to the majority spin.", "HSE06 with spin–orbit coupling isn't set up here for magnets. The change that the coupling makes in r²SCAN+rVV10 would leave a gap of 2.15 eV, but what it does to this partly filled shell there needn't hold in HSE06.", "The remaining notes are on the crystal's structure and ground state.", "The ground state's moments on plutonium are the spins alone, without the orbital moments that spin–orbit coupling brings. The real moments on plutonium, and their order, may be quite different, or they may vanish.", "The magnetic order is undecided, since the lowest states are too close to rank with confidence.", "The gap depends on the order: in r²SCAN+rVV10 and on the same k-points, another state, with opposed spins and no net moment, has a gap that is 0.14 eV wider."]}, "run_times": {"this_property": ["HSE06 single point with band energies, 2 runs (9 atoms, 36 k-points, bands at 5 k-points, spin-polarised): 4.0 min each on 16 vCPUs.", "PBEsol+U single point, 2 runs (9 atoms, 9 k-points, spin-polarised): 8 to 15 s each on 4 vCPUs (Intel Xeon).", "PBEsol+U search for the lowest filling of the orbitals (9 atoms, 9 k-points, spin-polarised, light settings): 38 s on 4 vCPUs (Intel Xeon).", "Together these used 2.2 vCPU-hours."]}}